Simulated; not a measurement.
{"formula": "Rb2TeSe4", "space_group": "C2/m", "property": "large polarons", "method": {"name": "r²SCAN+rVV10, by Fröhlich's model and Feynman's solution of it, from the band masses, the Born charges and the vibrations at Γ, with the response to a field in r²SCAN", "program": "dft", "known_error": "In our tests on six simple semiconductors and halides, the electrons' coupling lay within 20% of the value that follows from measurements in five (listed by Devreese, arXiv:cond-mat/0004497) and was half of it in CuCl (whose measured phonon we took from memory), and holes, edges of d or f bands and compounds of Pb, Bi or Po weren't tested."}, "notes": ["Spin–orbit coupling is left out. Where an edge is made of the levels of Te or Se, other than s levels, it can change that carrier's mass severalfold, and the other values change with the mass.", "Masses are in electron masses, at the polar phonons' energy from each band edge, and α is the Fröhlich coupling. The model leaves out short-range forces, which can trap a carrier whatever its α.", "Here k is in the reciprocal vectors of the cell that is given.", "The remaining notes are on the crystal's structure and ground state.", "Without spin–orbit coupling, a narrow gap in r²SCAN+rVV10 of a compound of Sb, Te, Hg or Tl can be too wide as well as too narrow."], "caution": "Some of these results are doubtful; see the notes after them.", "values": {"electron_frohlich_coupling": 1.8, "electron_polaron_binding_meV": 32, "electron_polaron_mass_m_e": 0.9, "hole_frohlich_coupling": null, "hole_polaron_binding_meV": null, "hole_polaron_mass_m_e": null, "mean_longitudinal_polar_phonon_meV": 17}, "structure": {"cell": {"a": 10.995, "b": 8.561, "c": 5.283, "beta": 116.24}, "sites": [["Rb", "4i", 0.3235, 0, 0.6662], ["Te", "2a", 0, 0, 0], ["Se", "8j", 0.0849, 0.2373, 0.7381]], "relaxed_in": "r²SCAN+rVV10", "starting_structure": "a calculated one from the Materials Project"}, "ground_state": {"method": "r²SCAN+rVV10", "program": "dft", "energy_above_hull_meV_per_atom": 0, "magnetic_order": "none"}, "notes_on_the_results": {"notes": ["ε∞ is 7.13 and ε₀ is 14.3, and 1/ε∞ − 1/ε₀, as a mean over directions, is 0.0672. The longitudinal polar modes that screen most lie between 13 and 20 meV.", "Electrons, at a point near k = (1, 0.18, −0.5): the conductivity mass is 0.52, and α uses ⟨√m⟩² = 0.82. Summed over the polar modes, α is 1.80, and with a mean phonon of 17 meV the length √(ħ/2mω) is 16.3 Å. The polaron is bound by 32.0 meV, and its mass is 0.90. With the band's anisotropy, the coupling is taken to add to the polaron's mass as α = 2.76 would in a round band. By direction and band, the masses run from about 0.19 to 4.2 or more, so one mass stands for them only roughly.", "Holes, at Γ: the conductivity mass is 0.55, and α uses ⟨√m⟩² = 0.61. Summed over the polar modes, α is 1.50, and with a mean phonon of 17 meV the length √(ħ/2mω) is 19.3 Å. The polaron is bound by 25.4 meV, and its mass is 0.76. With the band's anisotropy, the coupling is taken to add to the polaron's mass as α = 1.73 would in a round band. By direction and band, the masses run from about 0.31 to 1.5 or more, so one mass stands for them only roughly. None of these numbers for the holes counts as a value, since in r²SCAN+rVV10 another valley at a point near k = (0.58, 0.48, −0.31), or a flat stretch of the band, lies within 0.05 eV of their edge, and the model leaves that out.", "With so narrow a calculated gap, ε∞ and a light band's mass can be far off, and the polarons' values with them."]}, "run_times": {"this_property": ["r²SCAN+rVV10 finite-difference Γ-point phonons with their ground state (7 atoms, 96 k-points): 38 s on 16 vCPUs (AMD EPYC).", "r²SCAN DFPT permittivity and Born charges with their ground state (7 atoms, 96 k-points, further k-points of its own for the field's response): 92 s on 4 vCPUs (AMD EPYC 9R45).", "r²SCAN+rVV10 single point with band energies, 2 runs (7 atoms, 45 k-points): 9 s (bands at 105 k-points) and 10 s (bands at 196 k-points) on 16 vCPUs (AMD EPYC).", "r²SCAN+rVV10 single point with band energies, 3 runs (7 atoms, 45 k-points, bands at 17 k-points): 9 to 13 s each on 4 vCPUs (AMD EPYC), summing to 32 s.", "Together these used 23 vCPU-minutes."]}}